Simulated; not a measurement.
{"series": "Films of Os (hcp) with diffuse faces", "what_changes": "the face and the current's direction", "about": "These values are gathered from the members' own records, and the series may have further members that aren't given here. A pair of members is compared in the methods that have both. The methods disagree on it if two put it in opposite orders, each by more than any stated margin, and it's otherwise too close to tell if one is within that margin. Signs are counted likewise. A percentage is null where the mean size is within the margin. Agreement between methods doesn't show that they're right.", "quantities": [{"quantity": "the resistivity at 10 nm and 295 K, in µΩ cm", "methods_and_checks": ["Plane-wave PAW DFT, on perfect crystals, each at its functional's own 0 K lattice. Each film or square line is a flawless single crystal at 295 K, with the bulk's bands, and with walls that are assumed to scatter every electron diffusely. Grain boundaries, liners, surface states and confinement are left out, so the narrowest widths only show that model's limit. It's solved in the relaxation-time approximation, in which each state takes the transport time of the nearest patch of the Fermi surface in the bulk's full Boltzmann solution for scattering by phonons. A mean is over 192 evenly spread orientations, as for long grains in series. This model passed its lab check on elemental metals' films. With diffuse faces the main method differed from 16 measured rises in resistivity of thin single-crystal films, of 6 elemental metals and nearly all from one laboratory, by 39% on average (12 too low), where our limit for passing is 50%, and gave about half of the one magnet's. It differed from 12 less certain values by a factor of 1.5 on average. An earlier study of this model missed a stricter limit on more films. Lines are unchecked. No compound has a firm check. The indices count a conventional cell whose a, b and c are 2.74, 2.74 and 4.32 Å."], "members": [{"member": "(0001), with the current along [11-20]", "r²SCAN": 10.4, "PBEsol": 9.78, "RPBE": 11.1, "r²SCAN with spin–orbit coupling": 11.5}, {"member": "(0001), with the current at right angles to [11-20]", "r²SCAN": 10.4, "PBEsol": 9.78, "RPBE": 11.1, "r²SCAN with spin–orbit coupling": 11.5}, {"member": "(10-10), with the current along [-12-10]", "r²SCAN": 10.9, "PBEsol": 10.2, "RPBE": 11.5, "r²SCAN with spin–orbit coupling": 12.3}, {"member": "(10-10), with the current at right angles to [-12-10]", "r²SCAN": 6.95, "PBEsol": 6.62, "RPBE": 7.45, "r²SCAN with spin–orbit coupling": 7.48}, {"member": "(11-20), with the current along [0001]", "r²SCAN": 6.98, "PBEsol": 6.65, "RPBE": 7.49, "r²SCAN with spin–orbit coupling": 7.52}, {"member": "(11-20), with the current at right angles to [0001]", "r²SCAN": 12.1, "PBEsol": 11.4, "RPBE": 12.7, "r²SCAN with spin–orbit coupling": 13.3}, {"member": "(10-11), with the current along [-12-10]", "r²SCAN": 11.1, "PBEsol": 10.4, "RPBE": 11.7, "r²SCAN with spin–orbit coupling": 12.5}, {"member": "(10-11), with the current at right angles to [-12-10]", "r²SCAN": 9.22, "PBEsol": 8.81, "RPBE": 9.76, "r²SCAN with spin–orbit coupling": 10.1}], "agreement": {"margin": 0.1, "all methods": {"on_each_member's_sign": {"agree": 8, "disagree": 0}, "on_each_pair's_order": {"agree": 26, "disagree": 0, "too_close_to_tell": 2}}, "PBEsol against r²SCAN": {"on_each_member's_sign": {"agree": 8, "disagree": 0}, "on_each_pair's_order": {"agree": 26, "disagree": 0, "too_close_to_tell": 2}, "mean_difference": -0.551, "mean_absolute_difference_as_percent_of_the_mean_size": 5.7, "mean_absolute_difference_in_changes_between_members_as_percent_of_their_mean_size": 8.6}, "RPBE against r²SCAN": {"on_each_member's_sign": {"agree": 8, "disagree": 0}, "on_each_pair's_order": {"agree": 26, "disagree": 0, "too_close_to_tell": 2}, "mean_difference": 0.594, "mean_absolute_difference_as_percent_of_the_mean_size": 6.1, "mean_absolute_difference_in_changes_between_members_as_percent_of_their_mean_size": 4.1}, "r²SCAN with spin–orbit coupling against r²SCAN": {"on_each_member's_sign": {"agree": 8, "disagree": 0}, "on_each_pair's_order": {"agree": 26, "disagree": 0, "too_close_to_tell": 2}, "mean_difference": 1.02, "mean_absolute_difference_as_percent_of_the_mean_size": 10.4, "mean_absolute_difference_in_changes_between_members_as_percent_of_their_mean_size": 18.4}}}]}